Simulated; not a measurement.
{"formula": "Ag5Te4", "space_group": "I4/m", "property": "plasma frequency and Fermi velocity", "method": {"name": "r²SCAN", "program": "The DFT code and BoltzTraP2 26.3.1", "known_error": "In our tests on 28 metals, its plasma frequencies missed the measured ones by 13% in the median and were mostly too high, most of all in the magnets Fe and FeSn, at 1.7 and 2.6 times the measured."}, "notes": ["BoltzTraP2 interpolated the bands from 404 irreducible k-points. The sums over the Fermi surface are at 300 K, without spin–orbit coupling. The plasma frequency is Drude's, unscreened. All electrons are taken to have one mean free path λ, which isn't calculated. Correlations that make electrons heavier are left out."], "structure": {"cell": {"a": 10.123, "c": 4.33}, "sites": [["Ag", "2a", 0, 0, 0], ["Ag", "8h", 0.3255, 0.3798, 0], ["Te", "8h", 0.0571, 0.2786, 0]], "relaxed_in": "r²SCAN", "starting_structure": "a calculated one from the Alexandria database"}, "values": {"plasma_frequency_eV": 3.52, "rms_fermi_velocity_1e5_m_per_s": 5.08, "resistivity_times_mean_free_path_1e-16_ohm_m2": 21.2, "lowest_plasma_frequency_eV": 3.38, "highest_plasma_frequency_eV": 3.79, "resistivity_times_mean_free_path_along_best_axis_1e-16_ohm_m2": 18.5, "resistivity_times_mean_free_path_along_worst_axis_1e-16_ohm_m2": 22.9}, "ground_state": {"method": "r²SCAN", "program": "dft", "energy_above_hull_meV_per_atom": 77, "magnetic_order": "none"}, "notes_on_the_results": {"notes": ["The plasma frequency is 3.38 eV in the ab plane and 3.79 along c, with a root mean square of 3.52. On their own k-mesh, these sums have 0.45 states per eV and atom at the Fermi level.", "The resistivity times λ is 22.9 × 10⁻¹⁶ Ω m² in the ab plane and 18.5 along c, with a harmonic mean of 21.2."]}, "run_times": {"this_property": ["r²SCAN single point with band energies (9 atoms, 192 k-points, bands at 56 k-points): 37 s on 4 vCPUs (Intel Xeon).", "r²SCAN single point with band energies, 4 runs (9 atoms, 192 k-points): from 15 s (bands at 143 k-points) to 24 s (bands at 404 k-points) on 16 vCPUs (Intel Xeon), summing to 79 s.", "BoltzTraP2, band interpolation and Boltzmann transport, 3 runs (9 atoms, 4 bands): from 4 s (56 irreducible k-points) to 5 s (143 irreducible k-points) on 4 vCPUs (AMD EPYC), summing to 13 s.", "Together these used 24 vCPU-minutes."]}}